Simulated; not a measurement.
{"formula": "K3Mo(PO4)2", "space_group": "P-3m1", "property": "refractive index and optical absorption", "method": {"name": "r²SCAN+U by independent particles, moved to HSE06's gap, without excitons, local fields, phonons or spin–orbit coupling", "program": "dft", "known_error": "We have no test on magnets, and in our tests on 54 other crystals with direct gaps over 1.2 eV, it missed the refractive index measured below the gap by 3% on average."}, "notes": ["In a magnet one shift for all transitions is crude, and those within an ion's own shell, which colour many such crystals, are missing.", "The onsets share the error of HSE06's gap. In our one test on a magnet of a 4d or 5d metal HSE06's gap was about 2 eV wider than the measured one, and in 44 magnetic insulators of 3d metals it missed by 0.7 eV on average.", "The remaining notes are on the crystal's structure and ground state.", "The gap in r²SCAN+U may be too narrow, but a U on Mo or W can also open a gap in a crystal that is really a metal.", "r²SCAN+U can choose the wrong magnetic order, or give one to a crystal that really has none."], "caution": "Some of these results are doubtful; see the notes after them.", "values": {"refractive_index_at_long_wavelengths": 1.72, "electronic_permittivity": 2.96, "refractive_index_at_589_nm": 1.75, "refractive_index_at_589_nm_by_polarisation": {"across c": 1.75, "along c": 1.74}, "birefringence_at_long_wavelengths": 0.007, "birefringence_at_589_nm": 0.011, "abbe_number": 37, "onset_of_direct_absorption_at_1_per_μm_eV": 4.21, "onset_above_band_gap_eV": 0.59, "onset_of_direct_absorption_at_10_per_μm_eV": 4.33, "direct_absorption_at_589_nm_per_μm": 0, "efficiency_of_an_ideal_solar_cell_0.5_μm_thick_by_direct_absorption_percent": 0.0}, "structure": {"cell": {"a": 5.499, "c": 7.501}, "sites": [["K", "1a", 0, 0, 0], ["K", "2d", "1/3", "2/3", 0.2779], ["Mo", "1b", 0, 0, 0.5], ["P", "2d", "1/3", "2/3", 0.7372], ["O", "2d", "1/3", "2/3", 0.9374], ["O", "6i", 0.1803, 0.8197, 0.6659]], "relaxed_in": "r²SCAN+U (U = 2.7 eV on Mo)", "starting_structure": "a calculated one from the Alexandria database"}, "ground_state": {"method": "r²SCAN+U", "program": "dft", "energy_above_hull_meV_per_atom": 0, "magnetic_order": "antiferromagnetic"}, "notes_on_the_results": {"notes": ["Every transition is moved down by 0.21 eV, which makes the least direct gap 3.86 eV, as in HSE06. The band gap in HSE06 is 3.61 eV, and without phonons nothing is absorbed between the two.", "The transition across r²SCAN+U's least direct gap is forbidden or nearly so: its Kane energy 2|p|²/m is under 0.01 eV. The first transition at that point whose mean Kane energy is 1 eV or more lies 2.38 eV higher.", "Direct absorption that is under 1 per μm, but can still matter in a thick piece, begins at the least direct gap of 3.86 eV.", "Some polarisation reaches 1 per μm at 4.18 eV, but from 4.71 to 4.97 eV none does, and only at 5.11 eV do they all. By axis, it is first reached at 4.19 eV across c and 5.10 eV along c. In between, the strongest absorption falls back to 0.25 per μm, at 4.88 eV.", "Up to 11 eV, the mean ε₂, smoothed by 0.1 eV, has peaks of 0.70 at 4.4 eV, 1.4 at 5.5 eV, 1.9 at 7.4 eV and 2.5 at 9.3 eV.", "The order of its spins splits polarisations that the given structure makes alike, so the spread of the onsets is unsure, and the birefringence may owe something to that order.", "A weaker band lies below the main absorption, and the onset at 1 per μm may be either's.", "HSE06 can hold up moments and open a false gap in a compound of a 4d or 5d metal that is really a metal, as many ruthenates and molybdates are.", "The remaining notes are on the crystal's structure and ground state.", "A non-collinear magnetic order, of which none was calculated, is likely to be lower."]}, "run_times": {"this_property": ["HSE06 single point with band energies (28 atoms, 16 k-points, bands at 6 k-points, spin-polarised): 52 s on 16 vCPUs (Intel Xeon).", "PBEsol+U single point (28 atoms, 9 k-points, spin-polarised): 12 s on 4 vCPUs (Intel Xeon).", "HSE06 single point (28 atoms, 16 k-points, spin-polarised): 39 s on 16 vCPUs (Intel Xeon).", "r²SCAN+U single point with independent-particle optics (28 atoms, 144 k-points, 193 bands, k·p interpolation between the k-points, spin-polarised): 2.8 min on 16 vCPUs (Intel Xeon).", "r²SCAN+U single point with independent-particle optics (28 atoms, 144 k-points, 1 k-point for the optics, 59 empty bands, spin-polarised): 32 s on 16 vCPUs (AMD EPYC).", "Together these used 78 vCPU-minutes."]}}